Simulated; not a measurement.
{"formula": "Zn3In2S6", "space_group": "P3m1", "property": "an insulator's gap by self-consistent GW, with excitons in the screening", "method": {"name": "QSGW with the vertex, starting from the crystal as relaxed in r²SCAN+rVV10", "program": "VASP 6.6.1; our DFT code", "as_run": ["QSGW with the vertex, by VASP on top of our DFT code's G₀W₀, on the structure that r²SCAN+rVV10 relaxed in our DFT code, without spin–orbit coupling or phonons. Starting from HSE06, the levels and orbitals are iterated in both G and the screening, first plainly and then with the attraction between electrons and holes in the screening."], "by_quantity": ["band gap, least direct gap: QSGW with the vertex"], "in_general": "Quasiparticle self-consistent GW, with a vertex that adds the attraction between electrons and holes to its screening, and so removes most of plain QSGW's excess. A like method missed measured gaps by 0.3 eV on average over 101 crystals (Großmann and colleagues, 2025). Spin–orbit coupling and phonons, which both narrow gaps, are left out. Our DFT code calculates the first step and VASP the further cycles. Our own scripts extrapolate the first step in plane waves and k-points, add the cycles' change, corrected for their coarse mesh, and interpolate onto denser bands."}, "notes": ["QSGW with the vertex, by VASP on top of our DFT code's G₀W₀, on the structure that r²SCAN+rVV10 relaxed in our DFT code, without spin–orbit coupling or phonons. Starting from HSE06, the levels and orbitals are iterated in both G and the screening, first plainly and then with the attraction between electrons and holes in the screening.", "The attraction between electrons and holes makes the electrons screen more strongly, and that is what narrows the gap."], "values": {"band_gap_by_QSGW_with_the_vertex_in_eV": 1.18, "least_direct_gap_by_QSGW_with_the_vertex_in_eV": 1.18}, "structure": {"cell": {"a": 3.859, "c": 18.157}, "sites": [["Zn", "1a", 0, 0, 0], ["Zn", "1a", 0, 0, 0.4221], ["Zn", "1b", "1/3", "2/3", 0.5892], ["In", "1b", "1/3", "2/3", 0.1845], ["In", "1c", "2/3", "1/3", 0.7957], ["S", "1a", 0, 0, 0.2401], ["S", "1a", 0, 0, 0.556], ["S", "1a", 0, 0, 0.8764], ["S", "1b", "1/3", "2/3", 0.0461], ["S", "1b", "1/3", "2/3", 0.3847], ["S", "1b", "1/3", "2/3", 0.7232]], "relaxed_in": "r²SCAN+rVV10", "starting_structure": "a calculated one from the Materials Project"}, "notes_on_the_results": {"notes": ["Band gap by QSGW with the vertex: 1.18 eV, direct, at Γ.", "Between the two edge states HSE06 gives a gap of 0.77 eV, one step of GW from it gives 1.18, QSGW gives 1.33 and QSGW with the vertex gives 1.18.", "Spin–orbit coupling changes r²SCAN's gap by under 0.02 eV, which isn't included."], "on_the_method": {"caveats": ["The vertex's step is from 9 k-points, with 49 filled bands and 22 empty ones. The numerical error is about ±0.23 eV, its largest part from the wide broadening with which the cycles were run."], "uncertainty_of_the_calculation": {"band gap": "0.23 eV"}}}, "run_times": {"this_calculation": ["Our DFT code, G₀W₀@HSE06 quasiparticle energies with their ground state, 2 runs (11 atoms, 581 bands, 100 eV screening cutoff): 21 s (4 k-points) and 96 s (25 k-points) on 4 vCPUs (Intel Xeon).", "Our DFT code, G₀W₀@HSE06 quasiparticle energies with their ground state, 4 runs (11 atoms): from 10 s (4 k-points, 641 bands, 105 eV screening cutoff) to 1.7 min (4 k-points, 2,298 bands, 260 eV screening cutoff) on 16 vCPUs, summing to 3.6 min.", "Our DFT code, r²SCAN+rVV10 single point with band energies (11 atoms, 144 k-points, bands at 14 k-points): 15 s on 4 vCPUs (Intel Xeon).", "Our DFT code, r²SCAN single point, 2 runs (11 atoms): 10 s (36 k-points) and 13 s (200 k-points) on 4 vCPUs (Intel Xeon).", "Our DFT code, r²SCAN single point with band energies (11 atoms, 144 k-points, bands at 79 k-points): 7 s on 16 vCPUs (AMD EPYC).", "Our DFT code, r²SCAN single point with band energies (11 atoms, 144 k-points, bands at 12 k-points): 13 s on 4 vCPUs (Intel Xeon).", "Our DFT code, r²SCAN+SOC single point with band energies (11 atoms, 98 k-points, with a search for the band edges over many further k-points): 8 s on 16 vCPUs (AMD EPYC)."]}}